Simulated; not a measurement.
{"formula": "ScGe2", "space_group": "I4_1/amd", "property": "Bader charges", "method": {"name": "r²SCAN, with Bader's analysis of the density", "program": "our DFT code", "known_error": "In our tests on over 100 crystals, our DFT code's and VASP's mean charges of an element differed by 0.01 e in the median, and by about 0.3 e at most, in perchlorates, where our DFT code's match a calculation with all the electrons."}, "notes": ["Sites are numbered by element in the order of the structure's list, and are given only where an element's atoms differ by 0.05 e or more.", "A Bader charge is not an oxidation state: in a salt it's usually smaller, and in an alloy it also counts how the atoms share the space.", "Our own script averages the atoms' charges, and gives any maximum of the density on a bond between two like atoms of a non-metal or metalloid to those atoms.", "Electrons between the atoms, as in an electride, count as an atom's unless the density has a maximum there."], "values": {"mean_charges_e": {"Sc": 1.51, "Ge": -0.75}, "charges_of_unlike_sites_e": {"Ge1": -0.55, "Ge2": -0.59, "Ge3": -0.94}, "mean_basin_volumes_Å3": {"Sc": 11.2, "Ge": 22.0}}, "structure": {"origin_choice": 2, "cell": {"a": 3.821, "c": 30.24}, "sites": [["Sc", "8e", 0, 0.25, 0.0516], ["Ge", "4a", 0, 0.75, 0.125], ["Ge", "4b", 0, 0.25, 0.375], ["Ge", "8e", 0, 0.25, 0.2223]], "relaxed_in": "r²SCAN", "starting_structure": "a calculated one from the Alexandria database"}, "ground_state": {"method": "r²SCAN", "program": "our DFT code", "energy_above_hull_meV_per_atom": 24, "magnetic_order": "none"}, "run_times": {"this_property": ["Our DFT code, r²SCAN single point with Bader charges (12 atoms, 400 k-points): 22 s on 4 vCPUs (AMD EPYC)."]}}